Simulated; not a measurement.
{"formula": "CsFeScTe3", "space_group": "P2_1/m", "property": "electric field gradients and quadrupole couplings", "method": {"name": "r²SCAN+rVV10", "program": "dft", "known_error": "In our tests on 74 crystals, none a known magnet or with a U, 83 quadrupole couplings lay typically 10% from the measured ones, but small ones can be far off, and in four salts with nearly degenerate d orbitals Fe's Mössbauer splittings were mostly 1.6 to 3 times too large."}, "notes": ["The gradients are for atoms at rest. Vzz is the tensor's principal value of largest size. A coupling is the size of eQVzz/h, for the isotope's tabulated quadrupole moment Q (Stone, IAEA, INDC(NDS)-0833, 2021). A site's number counts its element's sites in the structure's order.", "Spin–orbit coupling is left out, which can move the gradients at and beside Te. In our tests it moved some heavy elements' by next to nothing, and Bi's in Bi₂Se₃ by over half.", "The gradients are those of the magnetic state, whose order, uneven filling of the orbitals or slight distortion can give a site a gradient or an asymmetry that the structure's symmetry forbids. Where it makes a site's atoms differ, the largest is given. An NQR line leaves out the hyperfine field of that order, which would split it.", "The remaining notes are on the crystal's structure and ground state.", "r²SCAN's large moments can open a gap in a chalcogenide or pnictide of Fe, Co or Ni that is really a metal, as FeSe is, though a real gap may also be over twice as wide.", "r²SCAN+rVV10 can choose the wrong magnetic order, or give one to a crystal that really has none.", "r²SCAN puts the magnetic metals Cr, Fe and Co too low in energy beside many of their compounds, so this crystal's energy above the hull may be too high."], "caution": "Some of these results are doubtful; see the notes after them.", "values": {"sites": {"Cs": {"Vzz_1e21_V_per_m2": -6.25, "asymmetry": 0.77, "isotope": "133Cs", "quadrupole_coupling_size_MHz": 0.519, "highest_NQR_line_MHz": 0.104}, "Fe": {"Vzz_1e21_V_per_m2": -5.23, "asymmetry": 0.95}, "Sc": {"Vzz_1e21_V_per_m2": 0.68, "asymmetry": 0.85, "Vzz_axis": "at 17° to its shortest bond (to Te)", "isotope": "45Sc", "quadrupole_coupling_size_MHz": 3.64, "highest_NQR_line_MHz": 0.719}, "Te1": {"Vzz_1e21_V_per_m2": 7.7, "asymmetry": 0.36}, "Te2": {"Vzz_1e21_V_per_m2": -2.59, "asymmetry": 0.61}, "Te3": {"Vzz_1e21_V_per_m2": 8.92, "asymmetry": 0.61}}}, "structure": {"cell": {"a": 10.201, "b": 4.189, "c": 10.547, "beta": 113.76}, "sites": [["Cs", "2e", 0.2124, 0.25, 0.2385], ["Fe", "2e", 0.0658, 0.25, 0.5817], ["Sc", "2e", 0.6643, 0.25, 0.1404], ["Te", "2e", 0.1276, 0.25, 0.8494], ["Te", "2e", 0.5267, 0.25, 0.8432], ["Te", "2e", 0.7839, 0.25, 0.4536]], "relaxed_in": "r²SCAN+rVV10", "starting_structure": "a calculated one from the Open Quantum Materials Database"}, "ground_state": {"method": "r²SCAN+rVV10", "program": "dft", "energy_above_hull_meV_per_atom": 24, "magnetic_order": "antiferromagnetic", "kind_of_order_is_decided_in_this_method": false}, "notes_on_the_results": {"notes": ["Where the asymmetry is near 1, Vzz's sign and axis say little.", "The remaining notes are on the crystal's structure and ground state.", "The ground state's band edges weren't searched for again with spin–orbit coupling, so its gap with that may be too wide."]}, "run_times": {"this_property": ["r²SCAN+rVV10 single point with electric field gradients (24 atoms, 120 k-points, spin-polarised): 2.4 min on 16 vCPUs (Intel Xeon)."]}}